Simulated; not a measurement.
{"property": "migration barrier of a dopant or an impurity", "host": "SiC", "host_structure": "4H", "guest": "Ge", "defect": "interstitial Ge", "charge": 2, "unpaired_electrons": 0, "choice_of_charge": "A rough first look in r²SCAN tried the charges +4, +2 and 0. This one was taken as the lowest of those over part of the gap. It needn't be the stable one at a given Fermi level.", "definition": "The highest point of the lowest path that was found on which the guest can travel without end in at least one direction, counted from the defect's lowest form (a form is a relaxed local minimum), at a fixed charge and spin. As for diffusion in equilibrium, the path needn't pass through that form, though a guest that starts there has to get out of it first. The guest may take a host atom's site while that atom stays beside it (within 3.3 Å for the lowest form, unless the path has a lower one, and about 4.7 Å on the way, or 0.3 Å more in the larger cell). It leaves out the energy to form the defect, and any trapping at others.", "method": "Plane-wave PAW DFT in our DFT code, on the host's r²SCAN lattice, with the supercell fixed and all atoms free. Forms were relaxed from many starts and joined by climbing-image elastic bands, in r²SCAN at 420 eV, in 96 sites with one mean-value k-point. The search then went on from its low forms and hops in 400 sites with one mean-value k-point. In all it took 134 relaxations and 139 bands in r²SCAN. r²SCAN's barrier is from single points on the deciding structures, at 520 eV with 2×2×2 k-points. HSE06's adds to each of those the change from r²SCAN to HSE06 in the 96-site cell, where both relaxed the forms and the bands. HSE06 had no search of its own. The barrier has no spin polarisation. Single points at 420 eV, with the searches' k-points, then tested the lowest form and the highest saddle against r²SCAN's triplet and, if that lay under 2.5 eV above, against a start with opposite spins. Warnings about magnetism can come from those. A charged cell has a uniform background, and no correction, which would nearly cancel in a barrier. There is no zero-point, thermal, spin–orbit or added dispersion term.", "known_errors": "Against measured barriers of interstitials, r²SCAN missed 13 in covalent semiconductors, mostly silicon, by 0.11 eV on average (at worst 0.75 too low); 5 of H, Li and He in TiO₂, SnO₂ and In₂O₃ by 0.42 eV on average (at worst 1.15 too low); and 10 loosely measured ones, most in nitrides, by 0.43 eV on average (at worst 1.15 too low). HSE06 did about as well. None was of a halogen or in HfO₂, ZrO₂ or Al₂O₃, and a measured barrier can include trapping or be along a harder direction. The search can miss a lower form or path. A second one, with other random starts and twice the effort, moved 3 of 97 barriers by over 0.1 eV. VASP, on the same structures, came within 0.02 eV of 18 r²SCAN barriers of closed-shell defects in hosts with a gap, on average, and 0.11 at worst.", "migration_barrier_eV": {"r2SCAN": 2.06, "HSE06": 2.13}, "r2SCAN_barrier_is_for_travel": "within the (0 0 1) plane", "directions": {"about": "These are r²SCAN's as relaxed, and those by extent count from form A. Directions and planes are in the conventional cell, and stand for their equivalents, which together may span more dimensions than one path does. All but the lowest had a lighter search, and so are upper bounds.", "r2SCAN_barriers_by_extent_of_travel_eV": {"within the (0 0 1) plane": 2.03, "in all three dimensions": 2.49}, "if_it_never_rests_on_a_host_site": {"r2SCAN_barrier_eV": 1.35, "from_a_form_whose_r2SCAN_energy_is_eV": 0.68, "which_is": "Ge between the sites. Nearest to the guest are 3 C at 1.96 Å and 6 Si at 2.30 to 2.43 Å."}}, "path": {"about": "Structures and energies here are r²SCAN's as relaxed, before the final single points, and energies count from form A. A letter stands for all of a form's copies by symmetry, and a hop may be taken either way. Up to five of the lowest forms are listed, with those on the path. Other atoms than those named may lie well off their sites.", "forms": {"A": {"r2SCAN_energy_eV": 0.0, "is": "Ge on a site of Si, with a displaced Si atom 2.4 Å from it. Nearest to the guest are 4 C at 1.88 to 2.09 Å."}, "B": {"r2SCAN_energy_eV": 0.1, "is": "Ge on a site of Si, with a displaced Si atom 2.4 Å from it. Nearest to the guest are 4 C at 1.91 to 2.16 Å and 1 Si at 2.38 Å."}, "C": {"r2SCAN_energy_eV": 0.68, "is": "Ge between the sites. Nearest to the guest are 3 C at 1.96 Å and 6 Si at 2.30 to 2.43 Å."}, "D": {"r2SCAN_energy_eV": 1.04, "is": "Ge on a site of Si, with a displaced Si atom 3.1 Å from it. Nearest to the guest are 4 C at 1.94 to 1.96 Å."}, "E": {"r2SCAN_energy_eV": 1.04, "is": "Ge 0.8 Å from a site of Si, with a displaced Si atom 2.6 Å from it. Nearest to the guest are 3 C at 1.90 to 2.07 Å."}}, "hops": [{"hop": 1, "between": ["E", "C"], "largest_moves": "Si by 1.9 Å and Ge by 1.4 Å", "r2SCAN_energies_along_it_eV": [1.04, 1.67, 2.03, 1.76, 1.35, 0.99, 0.68], "is_the_highest": true}, {"hop": 2, "between": ["E", "E"], "largest_moves": "Ge by 1.3 Å", "r2SCAN_energies_along_it_eV": [1.04, 1.42, 1.68, 1.61, 1.09]}], "a_sequence_of_hops_that_repeats": [1, 2, 1], "at_the_highest_saddle": "Nearest to the guest are 3 C at 1.85 to 2.18 Å and 1 Si at 2.30 Å.", "r2SCAN_top_of_the_lowest_path_found_that_passes_through_A_as_relaxed_eV": 2.18}, "r2SCAN_as_relaxed_by_sites_in_the_supercell_eV": {"96": 2.07, "400": 2.03, "96, for the larger cell's form and saddle": 2.07}, "structures": {"about": "The cells are the host's r²SCAN ones. The atoms are those within 4.5 Å of the guest, in Å from it, as r²SCAN relaxed them. The saddle needn't lie beside the lowest form.", "space_group": "P6_3mc (186)", "conventional_cell_ang": [[3.078, 0.0, 0.0], [-1.539, 2.665, 0.0], [0.0, 0.0, 10.077]], "supercell_ang": [[15.388, 0.0, 0.0], [-7.694, 13.326, 0.0], [0.0, 0.0, 20.153]], "lowest_form": ["Ge 0.00 0.00 0.00", "C 1.47 0.85 -0.81", "C -0.16 -0.09 1.88", "C -1.77 0.79 -0.78", "C -0.20 -1.93 -0.78", "Si -1.71 -0.99 -1.35", "Si 2.96 -0.10 -0.14", "Si 1.40 2.61 -0.14", "Si 1.41 -1.00 2.43", "Si -0.16 1.72 2.43", "Si -1.71 2.61 -0.12", "Si 1.41 -2.79 -0.12", "Si -1.72 -0.99 2.42", "Si 1.41 0.81 -2.71", "C -0.11 -0.07 -3.35", "Si -1.72 0.81 -2.81", "Si -0.16 -1.89 -2.81", "C 2.91 -0.10 1.74", "C 1.37 2.57 1.74", "Si -3.41 -0.01 -0.02", "Si -1.71 -2.95 -0.02", "C -0.17 3.44 -0.78", "C 2.90 -1.87 -0.78", "C -1.71 2.57 1.76", "C 1.37 -2.76 1.76", "C -3.26 -0.09 1.80", "C -1.71 -2.78 1.80", "C -3.23 -1.87 -0.75", "Si 2.92 1.68 2.38", "Si -0.16 3.46 -2.68", "Si 2.92 -1.87 -2.68", "Si -3.25 1.71 2.41", "Si -0.15 -3.67 2.41", "C 1.38 2.58 -3.31", "C 2.93 -0.10 -3.31"], "highest_saddle": ["Ge 0.00 0.00 0.00", "C -0.91 -0.43 1.55", "C 0.75 -1.37 -1.28", "C -0.95 1.46 -1.31", "Si -1.43 -0.28 -1.78", "Si 2.29 -0.43 -0.61", "Si 0.70 2.26 -0.57", "C 2.17 -0.45 1.32", "Si 0.67 -1.38 2.08", "Si -0.93 1.40 2.06", "C 0.62 2.24 1.34", "C 2.23 1.36 -1.24", "Si 0.63 -3.11 -0.57", "Si 2.18 1.35 1.95", "C -2.68 -1.43 -1.34", "Si -2.50 2.27 -0.56", "C 0.63 -3.10 1.33", "Si -2.48 -1.34 1.96", "Si 0.64 -1.33 -3.15", "C -2.45 2.23 1.33", "Si -0.83 1.46 -3.25", "C 0.66 0.47 -3.75", "Si -2.47 -3.13 -0.59", "Si 2.22 1.36 -3.12", "Si -4.08 -0.44 -0.58", "C -2.45 -3.10 1.30", "C 0.65 -1.34 3.91", "C 3.77 -1.33 -1.23", "C -3.99 -0.44 1.30", "C -0.91 1.36 3.90", "C 0.64 4.02 -1.22", "C -0.91 -3.98 -1.21", "C -4.00 1.34 -1.20", "C -2.42 0.40 -3.64", "Si 3.75 2.25 -0.59", "Si 3.73 -1.34 1.95", "Si -2.60 -1.50 -3.29", "C -0.93 -2.23 -3.74"]}, "warnings_in_any_run_including_those_set_aside": {"cutoff_below_recommended": "The cutoff of 420 eV is below the recommended 500 eV.", "neb_end_point": "The last end point has a residual force of 0.0511 eV/Å, so the barrier from this end point is underestimated.", "barrier_in_doubt": "The path is highest at an end point, so it has no barrier, to the accuracy of force_tolerance.", "lost_moment": "An atom or the cell lost its initial magnetic moment."}, "run_times": ["a first look at one charge, with several r²SCAN relaxations side by side, in our DFT code (97 atoms): 117 s on 16 vCPUs (AMD EPYC).", "a stretch of the search, which is many r²SCAN relaxations and elastic bands, in our DFT code, 6 runs (97 to 401 atoms): 1,405 to 6,863 s each on 16 vCPUs (AMD EPYC).", "r²SCAN single point, in our DFT code, 2 runs (97 atoms): 15 to 18 s each on 16 vCPUs (AMD EPYC, Intel Xeon).", "r²SCAN single point, at the higher cutoff and on the finer mesh, in our DFT code, 5 runs (401 atoms): 239 to 307 s each on 16 vCPUs (AMD EPYC).", "relaxations in r²SCAN and then in HSE06, in our DFT code, 2 runs (97 atoms): 48 to 60 s each on 16 vCPUs (AMD EPYC).", "elastic bands in r²SCAN and then in HSE06, with their ends' relaxations, in our DFT code, 3 runs (97 atoms): 241 to 296 s each on 16 vCPUs (AMD EPYC).", "HSE06 single point, in our DFT code (97 atoms): 32 s on 16 vCPUs (AMD EPYC).", "r²SCAN single points that test a closed shell against spin-polarised states, in our DFT code (401 atoms): 770 s on 16 vCPUs (AMD EPYC).", "r²SCAN and HSE06 single points that test a closed shell against spin-polarised states, in our DFT code, 2 runs (97 atoms): 254 to 280 s each on 16 vCPUs (AMD EPYC)."]}